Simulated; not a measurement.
{"formula": "TiSeS", "space_group": "R3m", "property": "Bader charges", "method": {"name": "r²SCAN+rVV10, with Bader's analysis of the density", "program": "our DFT code", "known_error": "In our tests on over 100 crystals, our DFT code's and VASP's mean charges of an element differed by 0.01 e in the median, and by about 0.3 e at most, in perchlorates, where our DFT code's match a calculation with all the electrons."}, "notes": ["A Bader charge is not an oxidation state: in a salt it's usually smaller, and in an alloy it also counts how the atoms share the space.", "Our own script averages the atoms' charges, and gives any maximum of the density on a bond between two like atoms of a non-metal or metalloid to those atoms.", "Electrons between the atoms, as in an electride, count as an atom's unless the density has a maximum there."], "values": {"mean_charges_e": {"Ti": 1.78, "Se": -0.81, "S": -0.97}, "mean_basin_volumes_Å3": {"Ti": 9.1, "Se": 28.6, "S": 26.3}}, "structure": {"cell": {"a": 3.476, "c": 18.347}, "sites": [["Ti", "3a", 0, 0, 0], ["Se", "3a", 0, 0, 0.2465], ["S", "3a", 0, 0, 0.7393]], "relaxed_in": "r²SCAN+rVV10", "starting_structure": "a calculated one from the Open Quantum Materials Database"}, "ground_state": {"method": "r²SCAN+rVV10", "program": "our DFT code", "energy_above_hull_meV_per_atom": 9, "magnetic_order": "none"}, "notes_on_the_results": {"notes": ["The remaining notes are on the crystal's structure and ground state.", "The crystal lies 9 meV per atom above another structure of this formula, one from the Materials Project in space group P3m1."]}, "run_times": {"this_property": ["Our DFT code, r²SCAN+rVV10 single point with Bader charges (3 atoms, 4,000 k-points): 27 s on 4 vCPUs (AMD EPYC)."]}}